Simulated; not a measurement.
{"formula": "Si", "crystal": "Si", "space_group": "Fd-3m", "property": "how much a point defect lowers the lattice thermal conductivity", "of": {"defect": "Ta on Si's site", "site": "8a (0.125, 0.125, 0.125)", "charge": -1, "unpaired_electrons": 2, "guest's_distance_from_that_site_in_r²SCAN_Å": 0.01, "masses_amu": {"Ta": 180.9, "Si": 28.1}, "1e20_per_cm3_as_percent_of_the_atoms": 0.2}, "series": ["Defects on Si's site in Si, at a charge of −1, as scatterers of heat", "Ta on Si's site in Si, at each charge, as a scatterer of heat", "Ta on Si's site in different crystals, at a charge of −1, as a scatterer of heat"], "method": {"programs": "VASP 6.6.1 for the forces, phono3py 4.13 for three-phonon scattering and the Boltzmann equation, FourPhonon 1.3 for four-phonon scattering, and our own scripts for the sum over the three lowest branches, isotope scattering (by Tamura's formula), relaxations, force constants and T-matrix", "steps": ["The defect's spin and starting structure were taken from a separate search of ours in VASP, among several structures. By that search's energies in r²SCAN, set against HSE06's band edges, this is its stable charge for Fermi levels from 0.85 to 1.14 eV above the valence-band top, in a gap of 1.14 eV.", "It was relaxed in r²SCAN in supercells of 64 and 216 sites, and from r²SCAN's structure in HSE06 and in PBEsol in 64, each at that method's own lattice constants, in a uniform background charge, with its spin held. Since one k-point can distort a defect in the small supercell, r²SCAN relaxed it there with 4 symmetric ones, and the force that one alone then leaves was taken out of the other two methods' relaxations. Its distances and stretching constants are given for the large supercell in r²SCAN, and for the small one in the other two. ", "In each of those, force constants were calculated for the guest and its first neighbours, and for any far-moved or spin-bearing atoms and their neighbours, by moves of ±0.02 Å, with symmetry used for equivalent atoms. In r²SCAN's small supercell that was done for the nearest 17 atoms, out to about the second neighbours, and every method takes the outer ones' part from there. HSE06 and PBEsol take the change from the small supercell to the large one from r²SCAN. Further out, to about 11 Å, the change in the force constants comes from the defect's strain and the pure crystal's third-order constants.", "Each phonon's rate of scattering is the T-matrix's, which holds to all orders for one defect in an endless crystal (after Mingo and others, 2010). It's averaged over the defect's orientations, multiplied by the concentration, and added to the phonon's other rates. A rate that is given for a frequency is a weighted mean over the phonons within about 12% of it, each scaled to it as the fourth power (or within about 20% and as the square, for the pure crystal's). So near a sharp resonance it can be far from the rate at that very frequency. Mass and bonds interfere, so their separate parts don't add up to the whole. A resonance here is a frequency at which one scattering channel's phase shift rises through an odd multiple of π/2, where that channel scatters as strongly as it can. It may be sharp or very broad, and is counted only if the shift goes on by at least 0.1π before it falls back. The shifts are found with the crystal's spectrum smoothed over about 0.2% of its highest frequency, so a resonance that needs a sharper feature of that spectrum, such as a flat band's edge, isn't counted. In 200 tests on coarser grids of frequencies and wavevectors, 96% gave the same result within 3%. In the others the lowest resonance moved by up to 60%, or was found on only one grid.", "The pure crystal was relaxed in each method, at 0 K and with no thermal expansion. HSE06's was relaxed in r²SCAN with the hybrid's change in the forces and stress added, as found in a supercell of 64 atoms.", "Its harmonic force constants come from moving each atom by ±0.02 Å, in r²SCAN in a supercell of 216 atoms. HSE06's and PBEsol's are those, plus the method's own difference from r²SCAN in 64 atoms. Each supercell has one k-point, away from Γ, and a cutoff of 420 eV.", "Its third- and fourth-order constants were fitted to the forces in small, randomly shaken supercells, in r²SCAN and in PBEsol. HSE06 has no fit of its own. It takes r²SCAN's, with the third order multiplied by 1.02, the ratio of the two methods' cubic forces in one shaken supercell.", "The conductivity is the lattice's alone, with three-phonon, four-phonon and natural isotope scattering, and is a mean over directions unless one is named. Relaxation times were summed over a mesh of 29,791 wavevectors, except in the three lowest branches, which our own script summed over 6,000 distinct ones that crowd towards Γ. There the three- and four-phonon rates are interpolated, with the three-phonon ones near Γ calculated on meshes two and four times as fine. For longer waves than were calculated, both are taken to fall as the square of the frequency. What the full solution of the Boltzmann equation adds to the relaxation times' result was taken from a mesh of 9,261 wavevectors, and the tunnelling between branches was added."], "known_error": "This method missed our pass mark against measurements at 300 K. For 11 impurities that give few free carriers, r²SCAN's added thermal resistivity is typically off by a factor of 1.6, either way, where the mark was 1.5. The worst three are off by 2.5 to 3, and the conductivity itself typically by 22%. Of 21 pairs of their samples that differ clearly, 15 are in the right order. A twelfth impurity gave no result. It's much worse for dopants that give free carriers. For five in Si, 3C-SiC and GaN, the measured added resistivity is typically four times r²SCAN's, and can be far more, probably because the carriers' own scattering is left out. So these values aren't those of a crystal with that many free carriers. The change in the force constants is cut off beyond the nearest atoms, in every method alike. Against r²SCAN's own forces for a frozen sound wave, on ten dopants, that put the bonds' part of the scattering off by about 10% in the middle of the acoustic band, and by a typical factor of 1.5 (2.7 at worst) at the lowest frequencies tested, either way. Against published calculations of 12 defects, r²SCAN's added resistivity is within 40% for nine. For three shallow dopants it's about two to four times smaller than theirs, which we haven't explained."}, "results": {"r²SCAN": {"mean_conductivity_at_300_K_without_free_carriers_W_per_m_K": {"pure": 159, "1e17 per cm³": 157, "1e18 per cm³": 146, "1e19 per cm³": 111, "1e20 per cm³": 49.7, "1e21 per cm³": 13.4}, "defects_per_cm3_that_lower_it_by": {"a tenth": 1.4e+18, "half": 3.3e+19}, "with_1e20_defects_per_cm3": {"fall_at_300_K_percent": 69, "added_thermal_resistivity_at_300_K_m_K_per_kW": 14, "conductivity_at_300_K_with_part_of_the_scattering_W_per_m_K": {"the change of mass alone": 57.3, "the change of the bonds alone": 89.7}, "other_conductivities_W_per_m_K": {"at 200 K": {"pure": 285, "with_defects": 63.7}, "at 400 K": {"pure": 110, "with_defects": 41.8}, "at 600 K": {"pure": 67.1, "with_defects": 31.8}, "with boundaries that limit free paths to 20 nm, at 300 K": {"pure": 17.9, "with_defects": 12.5}, "with boundaries that limit free paths to 100 nm, at 300 K": {"pure": 46.2, "with_defects": 22.3}, "with boundaries that limit free paths to 1000 nm, at 300 K": {"pure": 95.0, "with_defects": 31.3}}, "below_which_half_of_the_heat_is_carried_by_relaxation_times_at_300_K": {"frequency_THz": {"pure": 3.1}, "free_path_nm": {"pure": 370}}, "mean_scattering_rates_of_phonons_at_300_K_per_ns": {"1 THz": {"by_the_defects": 1.4, "by_their_mass_alone": 1.0, "by_their_bonds_alone": 0.18, "in_the_pure_crystal": 0.95}, "1.5 THz": {"by_the_defects": 18, "by_their_mass_alone": 9.0, "by_their_bonds_alone": 0.96, "in_the_pure_crystal": 2.5}, "2 THz": {"by_the_defects": 640, "by_their_mass_alone": 88, "by_their_bonds_alone": 3.5, "in_the_pure_crystal": 5.5}, "3 THz": {"by_the_defects": 82, "by_their_mass_alone": 190, "by_their_bonds_alone": 38, "in_the_pure_crystal": 14}, "4 THz": {"by_the_defects": 190, "by_their_mass_alone": 78, "by_their_bonds_alone": 210, "in_the_pure_crystal": 41}, "6 THz": {"by_the_defects": 130, "by_their_mass_alone": 72, "by_their_bonds_alone": 100, "in_the_pure_crystal": 53}}}, "lowest_resonance": {"frequency_THz": 2.1}, "the_guest's_neighbours": [{"to": "4 Si", "distance_Å": 2.49, "stretching_constant_eV_per_Å2": 10.0}], "Si's_neighbours_in_the_pure_crystal": [{"to": "4 Si", "distance_Å": 2.36, "stretching_constant_eV_per_Å2": 7.8}], "principal_stiffnesses_against_moving_that_atom_alone_eV_per_Å2": {"Ta": [15.6, 15.6, 15.6], "Si in the pure crystal": [13.8, 13.8, 13.8]}}, "HSE06": {"mean_conductivity_at_300_K_without_free_carriers_W_per_m_K": {"pure": 167, "1e17 per cm³": 165, "1e18 per cm³": 153, "1e19 per cm³": 115, "1e20 per cm³": 50.9, "1e21 per cm³": 13.7}, "defects_per_cm3_that_lower_it_by": {"a tenth": 1.3e+18, "half": 3.1e+19}, "with_1e20_defects_per_cm3": {"fall_at_300_K_percent": 70, "added_thermal_resistivity_at_300_K_m_K_per_kW": 14, "conductivity_at_300_K_with_part_of_the_scattering_W_per_m_K": {"the change of mass alone": 59.3, "the change of the bonds alone": 91.8}, "other_conductivities_W_per_m_K": {"at 200 K": {"pure": 302, "with_defects": 65.2}, "at 400 K": {"pure": 116, "with_defects": 42.9}, "at 600 K": {"pure": 70.9, "with_defects": 32.7}, "with boundaries that limit free paths to 20 nm, at 300 K": {"pure": 18.1, "with_defects": 12.5}, "with boundaries that limit free paths to 100 nm, at 300 K": {"pure": 46.6, "with_defects": 22.4}, "with boundaries that limit free paths to 1000 nm, at 300 K": {"pure": 97.0, "with_defects": 31.4}}, "below_which_half_of_the_heat_is_carried_by_relaxation_times_at_300_K": {"frequency_THz": {"pure": 3.0}, "free_path_nm": {"pure": 440}}, "mean_scattering_rates_of_phonons_at_300_K_per_ns": {"1 THz": {"by_the_defects": 1.5, "by_their_mass_alone": 1.0, "by_their_bonds_alone": 0.19, "in_the_pure_crystal": 0.88}, "1.5 THz": {"by_the_defects": 20, "by_their_mass_alone": 8.8, "by_their_bonds_alone": 1.1, "in_the_pure_crystal": 2.3}, "2 THz": {"by_the_defects": 760, "by_their_mass_alone": 86, "by_their_bonds_alone": 3.9, "in_the_pure_crystal": 5.0}, "3 THz": {"by_the_defects": 82, "by_their_mass_alone": 180, "by_their_bonds_alone": 47, "in_the_pure_crystal": 13}, "4 THz": {"by_the_defects": 190, "by_their_mass_alone": 78, "by_their_bonds_alone": 230, "in_the_pure_crystal": 39}, "6 THz": {"by_the_defects": 130, "by_their_mass_alone": 72, "by_their_bonds_alone": 110, "in_the_pure_crystal": 56}}}, "lowest_resonance": {"frequency_THz": 2.0}, "the_guest's_neighbours": [{"to": "4 Si", "distance_Å": 2.48, "stretching_constant_eV_per_Å2": 10.4}], "Si's_neighbours_in_the_pure_crystal": [{"to": "4 Si", "distance_Å": 2.35, "stretching_constant_eV_per_Å2": 8.1}], "principal_stiffnesses_against_moving_that_atom_alone_eV_per_Å2": {"Ta": [15.7, 15.7, 15.7], "Si in the pure crystal": [14.3, 14.3, 14.3]}}, "PBEsol": {"mean_conductivity_at_300_K_without_free_carriers_W_per_m_K": {"pure": 127, "1e17 per cm³": 126, "1e18 per cm³": 117, "1e19 per cm³": 88.1, "1e20 per cm³": 41.5, "1e21 per cm³": 11.9}, "defects_per_cm3_that_lower_it_by": {"a tenth": 1.3e+18, "half": 3.4e+19}, "with_1e20_defects_per_cm3": {"fall_at_300_K_percent": 67, "added_thermal_resistivity_at_300_K_m_K_per_kW": 16, "conductivity_at_300_K_with_part_of_the_scattering_W_per_m_K": {"the change of mass alone": 49.3, "the change of the bonds alone": 70.0}, "other_conductivities_W_per_m_K": {"at 200 K": {"pure": 231, "with_defects": 54.2}, "at 400 K": {"pure": 87.3, "with_defects": 34.3}, "at 600 K": {"pure": 52.9, "with_defects": 25.6}, "with boundaries that limit free paths to 20 nm, at 300 K": {"pure": 15.3, "with_defects": 10.8}, "with boundaries that limit free paths to 100 nm, at 300 K": {"pure": 36.2, "with_defects": 18.6}, "with boundaries that limit free paths to 1000 nm, at 300 K": {"pure": 73.1, "with_defects": 25.8}}, "below_which_half_of_the_heat_is_carried_by_relaxation_times_at_300_K": {"frequency_THz": {"pure": 2.6}, "free_path_nm": {"pure": 540}}, "mean_scattering_rates_of_phonons_at_300_K_per_ns": {"1 THz": {"by_the_defects": 2.2, "by_their_mass_alone": 1.4, "by_their_bonds_alone": 0.32, "in_the_pure_crystal": 1.1}, "1.5 THz": {"by_the_defects": 61, "by_their_mass_alone": 14, "by_their_bonds_alone": 1.8, "in_the_pure_crystal": 2.8}, "2 THz": {"by_the_defects": 310, "by_their_mass_alone": 220, "by_their_bonds_alone": 7.4, "in_the_pure_crystal": 6.3}, "3 THz": {"by_the_defects": 200, "by_their_mass_alone": 82, "by_their_bonds_alone": 240, "in_the_pure_crystal": 21}, "4 THz": {"by_the_defects": 150, "by_their_mass_alone": 50, "by_their_bonds_alone": 160, "in_the_pure_crystal": 66}, "6 THz": {"by_the_defects": 110, "by_their_mass_alone": 58, "by_their_bonds_alone": 100, "in_the_pure_crystal": 84}}}, "lowest_resonance": {"frequency_THz": 1.8}, "the_guest's_neighbours": [{"to": "4 Si", "distance_Å": 2.47, "stretching_constant_eV_per_Å2": 10.2}], "Si's_neighbours_in_the_pure_crystal": [{"to": "4 Si", "distance_Å": 2.35, "stretching_constant_eV_per_Å2": 7.7}], "principal_stiffnesses_against_moving_that_atom_alone_eV_per_Å2": {"Ta": [14.9, 14.9, 14.9], "Si in the pure crystal": [13.1, 13.1, 13.1]}}}, "agreement": "At 300 K, 1e20 of these defects per cm³ lower the mean conductivity by 69% in r²SCAN, 70% in HSE06 and 67% in PBEsol. So the methods agree closely on the added resistivity, whose largest value is 1.19 times the smallest. Beside that of the Si that it replaces, the guest's mean stiffness is 13% higher in r²SCAN, 10% higher in HSE06 and 13% higher in PBEsol. In every method the change of mass alone scatters more than that of the bonds. The lowest resonance is at 2.1 THz in r²SCAN, 2.0 THz in HSE06 and 1.8 THz in PBEsol.", "structure": {"host": {"cell_in_Å": {"r²SCAN": {"a": 5.44}, "HSE06": {"a": 5.432}, "PBEsol": {"a": 5.436}}, "sites_in_r²SCAN": [["Si", "8a", 0.125, 0.125, 0.125]], "origin_choice": 2, "starting_structure": "a measured one from the Crystallography Open Database"}, "the_guest's_place_in_r²SCAN_as_fractions_of_the_cell": [0.124, 0.126, 0.126], "nearby_atoms_in_r²SCAN_in_Å_from_the_guest_with_x_along_a_and_y_in_the_plane_of_a_and_b": [["Ta", 0.0, 0.0, 0.0], ["Si", 1.44, -1.44, 1.43], ["Si", 1.44, 1.43, -1.44], ["Si", -1.44, 1.44, 1.44], ["Si", -1.43, -1.44, -1.44], ["Si", 0.0, 2.74, 2.74], ["Si", -2.74, -2.75, -0.01], ["Si", -2.74, 0.0, 2.74], ["Si", 2.75, 2.74, -0.01], ["Si", 0.01, 2.74, -2.75], ["Si", -2.74, -0.01, -2.75], ["Si", -2.74, 2.74, 0.0], ["Si", 0.01, -2.75, 2.74], ["Si", 2.75, -0.01, 2.74], ["Si", 0.0, -2.75, -2.75], ["Si", 2.75, 0.0, -2.75], ["Si", 2.75, -2.75, 0.0]]}, "notes": {"on all the methods": ["These values are for this defect alone, spread at random, with no clusters or precipitates. The higher concentrations may be far more than the crystal can dissolve.", "A charged defect comes with free carriers or with other defects that balance its charge, and their own scattering is left out, as is any heat that carriers conduct. For a shallow dopant, the free carriers can scatter more than the dopant does.", "Scattering by the defect's spin, or by its hopping between equivalent distortions, is left out.", "Spin–orbit coupling is left out.", "In r²SCAN, the added resistivity at 1e20 per cm³ changes by 2.6% without the finest mesh of wavevectors, by relaxation times, and by 0.61% if the second neighbours' own force constants come from the strain alone.", "In the small supercell, one k-point leaves a force of up to 0.14 eV/Å in r²SCAN on the structure that was relaxed with several. So the defect feels its periodic images strongly there, and the other methods' differences from r²SCAN are less sure.", "The pure crystal's own force constants and scattering rates were calculated once beforehand, in 83 core-hours, which the runs below leave out.", "VASP prints its BRMIX warning once in a charged cell's first, rough run, since that starts from neutral atoms' density. That one is harmless."]}, "run_times": ["r²SCAN relaxation in VASP, 2 runs (64 to 216 atoms): 488 to 940 s each on 32 vCPUs (AMD EPYC, Intel Xeon).", "r²SCAN relaxation in VASP (64 atoms): 91 s on 16 vCPUs (Intel Xeon).", "r²SCAN force constants in VASP (64 atoms): 828 s on 16 vCPUs (Intel Xeon).", "the change in the force constants, and the supercell's stability, 4 runs: 1 to 2 s each on 4 vCPUs (AMD EPYC).", "r²SCAN force constants in VASP, 2 runs (216 atoms): 2,152 to 3,201 s each on 32 vCPUs (AMD EPYC).", "the change in the force constants, matched between the supercells, 3 runs: 1 to 3 s each on 4 vCPUs (AMD EPYC, Intel Xeon).", "the T-matrix, and the Boltzmann equation in phono3py, 3 runs: 416 to 462 s each on 16 vCPUs (AMD EPYC).", "the scattering's phase shifts, for any resonances, 3 runs: 76 to 89 s each on 16 vCPUs (AMD EPYC, Intel Xeon).", "HSE06 relaxation in VASP (64 atoms): 452 s on 16 vCPUs (AMD EPYC).", "HSE06 single point, with the orbitals' phases, in VASP (64 atoms): 354 s on 16 vCPUs (AMD EPYC).", "HSE06 force constants in VASP, 2 runs (64 atoms): 1,183 to 1,474 s each on 16 vCPUs (AMD EPYC).", "PBEsol relaxation in VASP (64 atoms): 117 s on 16 vCPUs (AMD EPYC).", "PBEsol force constants in VASP (64 atoms): 235 s on 16 vCPUs (AMD EPYC)."]}